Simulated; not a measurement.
{"formula": "Ti2Co", "space_group": "Fd-3m", "property": "magnetic ground state among collinear orders", "method": {"name": "r²SCAN", "program": "dft", "known_error": "On metals of V to Ni other than oxides and halides in our tests, it told rightly whether a magnet has a net moment or is an antiferromagnet in 82 of 96, made strong magnets' net moments 14% too large on average, and gave moments to 13 of 22 that have no magnetic order."}, "notes": ["The moments are spins alone, and a site's is that within a sphere whose radius is about 0.4 of its atom's shortest bond.", "A label such as Ti2 counts that element's sites, in the structure's order.", "r²SCAN puts the magnetic metals Cr, Fe and Co too low in energy beside many of their compounds, so one that has been made can seem unstable, most of all where that element is among its competing phases."], "caution": "Some of these results are doubtful; see the notes after them.", "structure": {"origin_choice": 2, "cell": {"a": 11.191}, "sites": [["Ti", "16c", 0, 0, 0], ["Ti", "48f", 0.4381, 0.125, 0.125], ["Co", "32e", 0.215, 0.215, 0.215]], "relaxed_in": "r²SCAN", "starting_structure": "a calculated one from the Materials Project"}, "values": {"magnetic_order": "antiferromagnetic", "kind_of_order_is_decided_in_this_method": true, "net_moment_μB_per_formula_unit": 0.0, "site_moments_μB": {"Ti2": [0.19, -0.19], "Co": [0.83, -0.83]}, "list_of_orders": [{"order": "the ground state's order (spins opposed in all of the Co–Co pairs at 4.01 Å)", "energy_meV_per_magnetic_atom": -8.7}, {"order": "no moments", "energy_meV_per_magnetic_atom": 0}]}, "measured": ["Measurements find no magnetic order, by magnetisation measurements, on a single crystal (Ma et al., arXiv:2111.12452, 2021)."], "ground_state": {"method": "r²SCAN", "program": "dft", "energy_above_hull_meV_per_atom": 65}, "notes_on_the_results": {"notes": ["By their coarse meshes of k-points, the list's energies can be several meV off.", "Another structure of this formula, one built by analogy with a form of Ti₂Rh, in space group I4/mmm, lies 51 meV per atom below the crystal.", "Spins are parallel out to 2.85 Å, and opposed in all of the Co–Co pairs at 4.03 Å and in all at 4.94 Å. DFT often gives a metal weak moments that the real one lacks, so this one's may not be real.", "This is the lowest state found from 21 collinear starts. The list's distances and energies, per Co, are from rougher runs with fewer k-points, on the structure relaxed from parallel spins. With the two compared states relaxed and with the full k-points, this state lies 14.1 meV per Co below the state without moments."]}}